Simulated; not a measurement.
{"formula": "C10H26O6P2Sn", "space_group": "P-1", "property": "Bader charges", "method": {"name": "r²SCAN+rVV10, with Bader's analysis of the density", "program": "our DFT code", "known_error": "In our tests on over 100 crystals, our DFT code's and VASP's mean charges of an element differed by 0.01 e in the median, and by about 0.3 e at most, in perchlorates, where our DFT code's match a calculation with all the electrons."}, "notes": ["Sites are numbered by element in the order of the structure's list, and are given only where an element's atoms differ by 0.05 e or more.", "A Bader charge is not an oxidation state: in a salt it's usually smaller, and in an alloy it also counts how the atoms share the space.", "Our own script averages the atoms' charges, and gives any maximum of the density on a bond between two like atoms of a non-metal or metalloid to those atoms.", "The values leave out spin–orbit coupling.", "The remaining notes are on the crystal's structure and ground state.", "The gap in r²SCAN+rVV10 is typically 20 to 30% too narrow, by our tests."], "structure": {"cell": {"a": 5.099, "b": 7.532, "c": 11.158, "alpha": 85.82, "beta": 81.85, "gamma": 72.85}, "sites": [["Sn", "1a", 0, 0, 0], ["H", "2i", 0.0643, 0.287, 0.8661], ["H", "2i", 0.0689, 0.3851, 0.6545], ["H", "2i", 0.1474, 0.7504, 0.4943], ["H", "2i", 0.1542, 0.8665, 0.2731], ["H", "2i", 0.1652, 0.9663, 0.6951], ["H", "2i", 0.1333, 0.3265, 0.4344], ["H", "2i", 0.1768, 0.088, 0.4644], ["H", "2i", 0.1887, 0.4576, 0.0462], ["H", "2i", 0.2399, 0.619, 0.7741], ["H", "2i", 0.3722, 0.1031, 0.8416], ["H", "2i", 0.3841, 0.2146, 0.6171], ["H", "2i", 0.5101, 0.5071, 0.6608], ["H", "2i", 0.4891, 0.5809, 0.1865], ["C", "2i", 0.0696, 0.1106, 0.7215], ["C", "2i", 0.0764, 0.226, 0.5005], ["C", "2i", 0.1475, 0.1402, 0.8435], ["C", "2i", 0.1588, 0.242, 0.6242], ["C", "2i", 0.4594, 0.5446, 0.7555], ["P", "2i", 0.3473, 0.2892, 0.094], ["O", "2i", 0.1869, 0.1488, 0.1113], ["O", "2i", 0.3778, 0.7588, 0.9855], ["O", "2i", 0.377, 0.3349, 0.2269]], "relaxed_in": "r²SCAN+rVV10", "starting_structure": "a measured one from the Crystallography Open Database"}, "values": {"mean_charges_e": {"Sn": 2.13, "H": -0.03, "C": 0.02, "P": 3.66, "O": -1.48}, "charges_of_unlike_sites_e": {"H1": 0.0, "H2": -0.01, "H3": -0.02, "H4": 0.0, "H5": 0.01, "H6": 0.02, "H7": 0.01, "H8": -0.58, "H9": 0.06, "H10": 0.03, "H11": -0.02, "H12": 0.05, "H13": 0.06, "C1": 0.05, "C2": -0.01, "C3": -0.38, "C4": 0.04, "C5": 0.42, "O1": -1.53, "O2": -1.54, "O3": -1.38}, "mean_basin_volumes_Å3": {"Sn": 12.5, "H": 7.2, "C": 9.3, "P": 3.7, "O": 16.1}}, "ground_state": {"method": "r²SCAN+rVV10", "program": "our DFT code", "energy_above_hull_meV_per_atom": 101, "magnetic_order": "none"}, "notes_on_the_results": {"notes": ["The basins leave out 2% of the cell, where the density is under 0.001 electrons per bohr³."]}, "run_times": {"this_property": ["Our DFT code, r²SCAN+rVV10 single point with Bader charges (45 atoms, 112 k-points): 28 s on 16 vCPUs (AMD EPYC)."]}}